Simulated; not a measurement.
{"formula": "CaCu(SeO3)2", "space_group": "C2/c", "property": "electronic permittivity and Born charges", "method": {"name": "HSE06 perturbation theory, with the ions held, on the structure from r²SCAN, in its magnetic order and averaged over that order's domains", "program": "dft", "known_error": "In our tests of HSE06 on 15 magnetic insulators, beside four in which it gave no value or didn't finish, the electronic permittivity was typically 6% from the measured one, and no crystal's mean error was much over 10%, except in two compounds of Eu, whose values were 20 and 51% too high."}, "notes": ["The indices and the reflectance, at normal incidence, hold well below the gap and above the vibrations, and the polarisability is by Clausius and Mossotti's relation. A single permittivity is a mean over directions, and the single index and the reflectance follow from the mean electronic permittivity. The principal indices are listed lowest first, and the birefringence is their spread.", "Tensors have x along a and y in the plane of a and b, and a Born tensor is that of the atom at its site's listed position, with a row for each direction of the field. An element's sites are numbered in the structure's order.", "The structure's stability wasn't tested in HSE06.", "The remaining notes are on the crystal's structure and ground state.", "r²SCAN binds monovalent Cu in oxides too weakly against divalent Cu and the metal, by about 0.1 eV for each Cu atom in our test against measurement. So it makes Cu₂O unstable against CuO and Cu, though the real one is stable.", "r²SCAN can choose the wrong magnetic order, or give one to a crystal that really has none."], "caution": "The crystal's structure or ground state is in some doubt; see the notes after the results.", "values": {"electronic_permittivity": 3.36, "refractive_index": 1.83, "principal_refractive_indices": [1.704, 1.856, 1.931], "birefringence": 0.226, "reflectance_below_the_gap": 0.086, "electronic_polarisability_Å3_per_formula_unit": 14.9, "electronic_permittivity_tensor": [[3.15, 0, 0.27], [0, 3.73, 0], [0.27, 0, 3.2]], "born_charges_e": [{"site": "Ca", "mean": 2.57, "tensor": [[2.39, 0, -0.14], [0, 2.48, 0], [0.08, 0, 2.84]]}, {"site": "Cu", "mean": 1.98, "tensor": [[1.33, -0.03, 0.39], [-0.35, 2.63, -0.25], [0.02, 0.04, 1.97]]}, {"site": "Se", "mean": 2.72, "tensor": [[2.46, 0.04, 0.66], [0.34, 3.42, 0], [0.91, -0.25, 2.28]]}, {"site": "O1", "mean": -1.71, "tensor": [[-1.2, -0.6, 0], [-0.95, -2.62, 0.07], [-0.23, -0.31, -1.32]]}, {"site": "O2", "mean": -1.77, "tensor": [[-1.75, 0.76, -0.1], [1.14, -2.22, 0.18], [-0.5, 0.36, -1.32]]}, {"site": "O3", "mean": -1.52, "tensor": [[-1.37, -0.03, -0.68], [-0.14, -1.13, 0.29], [-0.23, 0.29, -2.05]]}]}, "structure": {"cell": {"a": 7.808, "b": 5.124, "c": 14.175, "beta": 89.73}, "sites": [["Ca", "4e", 0, 0.0669, 0.25], ["Cu", "4a", 0, 0, 0], ["Se", "8f", 0.148, 0.4989, 0.0974], ["O", "8f", 0.0483, 0.2039, 0.6114], ["O", "8f", 0.0272, 0.2926, 0.4135], ["O", "8f", 0.2041, 0.428, 0.2076]], "relaxed_in": "r²SCAN", "starting_structure": "a calculated one from the Open Quantum Materials Database"}, "ground_state": {"method": "r²SCAN", "program": "dft", "energy_above_hull_meV_per_atom": 4, "magnetic_order": "antiferromagnetic"}, "notes_on_the_results": {"notes": ["The remaining notes are on the crystal's structure and ground state.", "Without a U, the gap in r²SCAN of a compound with moments on an open d shell can be several times too narrow."]}, "run_times": {"this_property": ["HSE06 single point (40 atoms, 8 k-points, spin-polarised): 77 s on 16 vCPUs (Intel Xeon).", "HSE06 DFPT permittivity and Born charges with their ground state (40 atoms, 8 k-points, further k-points of its own for the field's response, spin-polarised): 14 min on 32 vCPUs (Intel Xeon).", "Together these used 7.6 vCPU-hours."]}}